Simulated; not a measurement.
{"formula": "CeP2Se6", "space_group": "P4_2/m", "property": "band gap", "method": {"name": "HSE06, without phonons or spin–orbit coupling, but for the values that name the coupling", "program": "dft", "known_error": "In our three tests on gaps that end in an empty f level, HSE06 without spin–orbit coupling lay 0 to 1.1 eV above the measured optical gap."}, "notes": ["The remaining notes are on the crystal's structure and ground state.", "r²SCAN leaves the 4f electron of trivalent Ce at the Fermi level, which can make an insulator a metal. A partly filled 4f shell has several states in r²SCAN, and a calculation can end in one that is up to 0.1 eV per atom above the lowest."], "caution": "The crystal's structure or ground state is in some doubt; see the notes after the results.", "values": {"band_gap_eV": 1.41, "gap_type": "direct", "valence_top_at": "X", "conduction_bottom_at": "X", "least_direct_gap_eV": 1.41, "band_gap_with_spin_orbit_eV": 1.32}, "structure": {"cell": {"a": 7.008, "c": 10.336}, "sites": [["Ce", "2e", 0, 0, 0.25], ["P", "4j", 0.0598, 0.3506, 0], ["Se", "4j", 0.1949, 0.8314, 0], ["Se", "8k", 0.2313, 0.3238, 0.1742]], "relaxed_in": "r²SCAN+rVV10", "starting_structure": "a guess, made by putting other elements into another crystal's structure, and relaxing or resizing it with learned potentials"}, "ground_state": {"method": "r²SCAN+rVV10", "program": "dft", "energy_above_hull_meV_per_atom": 0, "band_gap_eV": 0.76, "magnetic_order": "none"}, "notes_on_the_results": {"notes": ["The conduction bands are as low at R, to within 0.01 eV.", "The gap with spin–orbit coupling is HSE06's, less the 0.09 eV that the coupling takes from the gap in r²SCAN on this structure.", "The remaining notes are on the crystal's structure and ground state.", "Its Ce comes out tetravalent, with no moment, which is doubtful in a compound without N, O, F or Cl: in our tests Ce was trivalent in all 30 such compounds that had a gap and a measured structure, though most of their formulas ask for that. So the real crystal, if it exists, may have moments on Ce, and then a narrower gap or none, whatever the method's usual error."]}, "run_times": {"this_property": ["HSE06 single point (18 atoms, 32 k-points): 54 s on 32 vCPUs (AMD EPYC).", "r²SCAN single point, 2 runs (18 atoms): 8 s (36 k-points) and 14 s (72 k-points) on 4 vCPUs (AMD EPYC).", "r²SCAN single point with band energies, 2 runs (18 atoms, 72 k-points): 7 s (bands at 21 k-points) and 14 s (bands at 55 k-points) on 16 vCPUs (AMD EPYC).", "r²SCAN+SOC single point with band energies (18 atoms, 36 k-points, with a search for the band edges over many further k-points): 17 s on 16 vCPUs (AMD EPYC).", "Together these used 40 vCPU-minutes.", "Of these, the runs added for a study of the band edges with spin–orbit coupling (methods run: r²SCAN, r²SCAN+SOC) used 12 vCPU-minutes.", "A calculation may also rest on runs that weren't added for it."]}}